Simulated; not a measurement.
{"material": "CuZn on Si(110)", "family": "metallic compounds on silicon and germanium", "design": {"semiconductor": "Si", "face": "(110)", "contact": "CuZn"}, "name": "CuZn on Si(110)", "semiconductor": "Si", "semiconductor_face": "(110)", "contact": "CuZn", "contact_structure": "relaxed from COD 9008814", "contact_space_group": "Pm-3m", "spin": "none, so any magnetic order is left out", "terminating_element": null, "segregated_element": null, "method": "Periodic cells of alternating semiconductor and contact, each with two interfaces and its own orientation of the contact, which takes the strain. The learned potential PET-MAD chose each cell's endings and arrangement. Our DFT code then relaxed all but the semiconductor's middle in r²SCAN (PAW, 480 eV). A barrier joins r²SCAN's Fermi level to the bulk's HSE06 band edges through the electrostatic potential in that middle, with spin–orbit coupling in the valence edge. It and the interface energy are means of the cell's two interfaces. The interface energy is against the bulk semiconductor and the strained contact, whose strain energy is the learned potential's, at the chemical potentials given, which are in the middle of any range that is left free, and against the pure element for any added atoms. That with no reservoir has each cell at the potentials that favour it least, of those that the two crystals allow. A relaxation has settled once its forces are under 0.12 eV/Å and the next step promises under 0.03 eV, or once they are under 0.35 eV/Å and two steps have gained under 0.03 eV.", "check_against_measurements": {"summary": "This method failed its comparison with measurements on such contacts. Against published barriers of 12 compound contacts on Si and Ge, half of them sputtered nitrides and most with one reading, it was 0.30 eV off (root mean square). The difference between two contacts was 0.36 eV off, which is worse than the 0.26 eV of predicting none, and had the right sign in only 7 of 18 pairs that differ by 0.2 eV or more. Three of the nitrides, including the worst miss, had an amorphous layer at the interface, which the calculation lacks, but it fails without them too. SiGe and interface energies are unchecked. So these values are this method's, and aren't known to be a real contact's.", "properties": {}}, "notes": ["every interface is clean and at 0 K; the search lets the outer 3 to 4 Å of each crystal mix, which for a reactive metal can take up most or all of the contact, as that may be only 11 Å thick", "the search is short and can miss the lowest arrangement, and the barriers have no image lowering or band bending", "the k-mesh is shifted to leave out the zone's centre, so states at a band's very edge aren't sampled; a negative barrier means that the Fermi level lies in the band, and its size is rough", "VASP supplied the band edges' small steps from the k-mesh to the true extrema, and the spin–orbit shift"], "electron_barrier_eV": 0.69, "hole_barrier_eV": 0.43, "hse06_band_gap_eV": 1.12, "interface_energy_J_per_m2": 1.1, "interface_energy_with_no_reservoir_J_per_m2": 1.2, "values_are": "means over the cells", "cells_without_a_result": 0, "barrier_standard_error_eV": 0.08, "barrier_standard_error_is": "from the 0.14 eV by which such a contact's cells usually scatter", "chemical_potentials_against_the_elements_eV": {"Si": 0.0, "Cu": -0.11, "Zn": -0.11}, "cells": [{"contact_face": "(100)", "contact_strains_percent": [5.4, -6.8], "area_angstrom2": 83.7, "formula": "Cu40Si104Zn54", "electron_barrier_eV": 0.74, "hole_barrier_eV": 0.38, "interface_energy_J_per_m2": 1.05, "k_mesh": [6, 2, 1], "largest_force_eV_per_angstrom": 0.026, "relaxation_settled": true, "thickest_mixed_layer_angstrom": 0.0, "contact_atoms": 94, "contact_atoms_over_3.6_angstrom_from_the_semiconductors": 70, "structure_from_the_learned_potential": {"lattice_angstrom": [[0.0, 5.44, 0.0], [-15.386, 0.0, 0.0], [6.695, -2.748, 39.797]], "species": ["Zn", "Zn", "Zn", "Zn", "Zn", "Zn", "Zn", "Zn", "Zn", "Zn", "Cu", "Cu", "Cu", "Cu", "Cu", "Cu", "Cu", "Cu", "Cu", "Cu", "Zn", "Zn", "Zn", "Zn", "Zn", "Zn", "Zn", "Zn", "Zn", "Zn", "Zn", "Zn", "Si", "Si", "Si", "Si", "Si", "Si", "Si", "Si", "Si", "Si", "Si", "Si", "Si", "Si", "Si", "Si", "Si", "Si", "Si", "Si", "Si", "Si", "Si", "Si", "Si", "Si", "Si", "Si", "Si", "Si", "Si", "Si", "Si", "Si", "Si", "Si", "Si", "Si", "Si", "Si", "Si", "Si", "Si", "Si", "Si", "Si", "Si", "Si", "Si", "Si", "Si", "Si", "Si", "Si", "Si", "Si", "Si", "Si", "Si", "Si", "Si", "Si", "Si", "Si", "Si", "Si", "Si", "Si", "Si", "Si", "Si", "Si", "Si", "Si", "Si", "Si", "Si", "Si", "Si", "Si", "Si", "Si", "Si", "Si", "Si", "Si", "Si", "Si", "Si", "Si", "Si", "Si", "Si", "Si", "Si", "Si", "Si", "Si", "Si", "Si", "Si", "Si", "Si", "Si", "Zn", "Zn", "Zn", "Zn", "Zn", "Zn", "Zn", "Zn", "Zn", "Zn", "Zn", "Zn", "Cu", "Cu", "Cu", "Cu", "Cu", "Cu", "Cu", "Cu", "Cu", "Cu", "Zn", "Zn", "Zn", "Zn", "Zn", "Zn", "Zn", "Zn", "Zn", "Zn", "Cu", "Cu", "Cu", "Cu", "Cu", "Cu", "Cu", "Cu", "Cu", "Cu", "Zn", "Zn", "Zn", "Zn", "Zn", "Zn", "Zn", "Zn", "Zn", "Zn", "Cu", "Cu", "Cu", "Cu", "Cu", "Cu", "Cu", "Cu", "Cu", "Cu"], "cartesian_positions_angstrom": [[-5.558, 2.076, -17.166], [-5.544, 4.786, -17.154], [-11.676, 4.806, -17.031], [-15.188, 4.807, -16.75], [-8.959, 2.083, -16.718], [-15.167, 2.093, -16.738], [-11.709, 2.088, -17.025], [-2.623, 2.084, -16.934], [-8.927, 4.794, -16.659], [-2.669, 4.803, -16.917], [-13.322, 0.701, -15.615], [-13.312, 3.483, -15.593], [-7.037, 0.73, -15.596], [-7.048, 3.388, -15.585], [-4.261, 0.755, -15.479], [-4.254, 3.388, -15.471], [-1.343, 3.47, -15.216], [-10.512, 3.441, -15.198], [-1.347, 0.71, -15.198], [-10.506, 0.733, -15.2], [-14.807, 2.125, -14.039], [-14.847, 4.818, -14.025], [-12.17, 4.831, -13.828], [-12.238, 2.084, -13.797], [-5.738, 4.743, -13.921], [-8.63, 2.1, -14.024], [-8.409, 4.823, -13.946], [-2.928, 2.1, -13.771], [-5.771, 1.943, -13.845], [-3.091, 4.829, -13.772], [-1.114, 0.674, -12.681], [-10.298, 0.632, -12.709], [-13.453, 2.725, -11.666], [-7.718, 4.114, -11.654], [-5.761, 2.756, -11.609], [-3.816, 4.106, -11.563], [-0.013, 4.119, -11.581], [-11.487, 4.115, -11.528], [-9.606, 2.674, -11.523], [-1.902, 2.69, -11.465], [-13.453, 1.383, -9.685], [-5.77, 1.374, -9.686], [-7.692, 0.001, -9.678], [-3.835, 5.461, -9.632], [-15.359, 5.441, -9.61], [-11.535, 0.019, -9.593], [-9.6, 1.358, -9.578], [-1.903, 1.348, -9.55], [-13.453, 2.712, -7.72], [-5.768, 2.711, -7.727], [-7.677, 4.092, -7.729], [-3.851, 4.086, -7.711], [-11.54, 4.084, -7.683], [-15.365, 4.079, -7.687], [-9.605, 2.74, -7.678], [-1.917, 2.74, -7.662], [-13.458, 1.364, -5.779], [-9.606, 1.362, -5.769], [-5.767, 1.369, -5.783], [-1.922, 1.358, -5.761], [-11.536, 0.006, -5.764], [-7.683, -0.002, -5.783], [-3.851, -0.0, -5.776], [0.006, 0.003, -5.767], [-11.539, 4.08, -3.846], [-7.693, 4.08, -3.846], [-3.846, 4.08, -3.846], [0.0, 4.08, -3.846], [-9.616, 2.72, -3.846], [-5.77, 2.72, -3.846], [-1.923, 2.72, -3.846], [-13.462, 2.72, -3.846], [-9.616, 1.36, -1.923], [-5.77, 1.36, -1.923], [-1.923, 1.36, -1.923], [-13.462, 1.36, -1.923], [-7.693, 0.0, -1.923], [-3.846, 0.0, -1.923], [0.0, 0.0, -1.923], [-11.539, 0.0, -1.923], [-7.693, 4.08, 0.0], [-3.846, 4.08, 0.0], [0.0, 4.08, 0.0], [-11.539, 4.08, 0.0], [-5.77, 2.72, 0.0], [-1.923, 2.72, 0.0], [-13.462, 2.72, 0.0], [-9.616, 2.72, 0.0], [-5.77, 1.36, 1.923], [-1.923, 1.36, 1.923], [-13.462, 1.36, 1.923], [-9.616, 1.36, 1.923], [-3.846, 0.0, 1.923], [0.0, 0.0, 1.923], [-11.539, 0.0, 1.923], [-7.693, 0.0, 1.923], [-3.846, 4.08, 3.846], [0.0, 4.08, 3.846], [-11.539, 4.08, 3.846], [-7.693, 4.08, 3.846], [-1.923, 2.72, 3.846], [-13.462, 2.72, 3.846], [-9.616, 2.72, 3.846], [-5.77, 2.72, 3.846], [-1.925, 1.362, 5.781], [-13.472, 1.356, 5.766], [-9.623, 1.359, 5.778], [-5.772, 1.353, 5.761], [-0.011, -0.008, 5.786], [-11.545, -0.001, 5.767], [-7.702, -0.002, 5.77], [-3.845, -0.005, 5.779], [-13.477, 2.727, 7.68], [-5.776, 2.729, 7.667], [-11.54, 4.071, 7.684], [-7.713, 4.069, 7.688], [-0.017, 4.08, 7.73], [-3.841, 4.076, 7.712], [-1.927, 2.699, 7.729], [-9.626, 2.701, 7.723], [-13.481, 1.341, 9.581], [-5.791, 1.332, 9.554], [-7.724, -0.012, 9.614], [-11.547, 5.44, 9.597], [-0.004, -0.017, 9.681], [-3.861, 0.006, 9.636], [-1.924, 1.356, 9.685], [-9.631, 1.367, 9.685], [-13.478, 2.65, 11.53], [-5.793, 2.673, 11.47], [-7.682, 4.099, 11.582], [-11.596, 4.09, 11.53], [-15.365, 4.091, 11.656], [-3.874, 4.087, 11.566], [-1.934, 2.731, 11.613], [-9.628, 2.705, 11.668], [-12.786, 0.601, 12.707], [-6.586, 0.655, 12.676], [-14.682, 4.802, 13.943], [-14.456, 2.078, 14.013], [-4.611, 4.81, 13.768], [-1.946, 1.92, 13.85], [-4.771, 2.078, 13.764], [-8.276, 2.103, 14.031], [-1.971, 4.715, 13.928], [-8.241, 4.796, 14.02], [-10.846, 2.059, 13.79], [-10.916, 4.804, 13.829], [-12.583, 0.707, 15.198], [-6.351, 0.684, 15.194], [-12.575, 3.414, 15.198], [-6.354, 3.448, 15.209], [-0.651, 3.362, 15.583], [-0.664, 0.708, 15.593], [-3.467, 3.366, 15.483], [-3.458, 0.731, 15.492], [-9.772, 3.457, 15.59], [-9.762, 0.678, 15.611], [-5.052, 4.778, 16.932], [-14.16, 4.768, 16.654], [-11.375, 2.062, 17.021], [-5.1, 2.058, 16.947], [-14.127, 2.056, 16.712], [-7.913, 2.066, 16.731], [-11.407, 4.78, 17.026], [-7.893, 4.78, 16.743], [-2.155, 4.76, 17.149], [-2.142, 2.051, 17.161], [-12.993, 0.687, 18.528], [-9.493, 0.693, 18.181], [-6.615, 0.694, 18.45], [-3.755, 0.698, 18.627], [-0.268, 0.684, 18.196], [-12.992, 3.426, 18.538], [-9.498, 3.429, 18.168], [-6.614, 3.425, 18.462], [-3.76, 3.408, 18.622], [-0.266, 3.414, 18.2], [-14.526, 2.052, 20.032], [-11.107, 2.057, 19.657], [-8.21, 2.06, 19.902], [-5.284, 2.056, 20.126], [-1.851, 2.053, 19.755], [-14.537, 4.773, 20.037], [-11.102, 4.775, 19.664], [-8.207, 4.78, 19.911], [-5.278, 4.778, 20.134], [-1.862, 4.771, 19.76], [-12.629, 0.686, 21.167], [-9.801, 0.704, 21.356], [-6.887, 0.709, 21.622], [-3.398, 0.704, 21.253], [-0.738, 0.694, 21.594], [-12.633, 3.415, 21.162], [-9.8, 3.413, 21.368], [-6.893, 3.412, 21.607], [-3.396, 3.405, 21.262], [-0.736, 3.403, 21.598]]}, "structure_relaxed_in_r2scan": {"lattice_angstrom": [[0.0, 5.44, 0.0], [-15.386, 0.0, 0.0], [6.682, -2.744, 39.762]], "species": ["Zn", "Zn", "Zn", "Zn", "Zn", "Zn", "Zn", "Zn", "Zn", "Zn", "Cu", "Cu", "Cu", "Cu", "Cu", "Cu", "Cu", "Cu", "Cu", "Cu", "Zn", "Zn", "Zn", "Zn", "Zn", "Zn", "Zn", "Zn", "Zn", "Zn", "Zn", "Zn", "Si", "Si", "Si", "Si", "Si", "Si", "Si", "Si", "Si", "Si", "Si", "Si", "Si", "Si", "Si", "Si", "Si", "Si", "Si", "Si", "Si", "Si", "Si", "Si", "Si", "Si", "Si", "Si", "Si", "Si", "Si", "Si", "Si", "Si", "Si", "Si", "Si", "Si", "Si", "Si", "Si", "Si", "Si", "Si", "Si", "Si", "Si", "Si", "Si", "Si", "Si", "Si", "Si", "Si", "Si", "Si", "Si", "Si", "Si", "Si", "Si", "Si", "Si", "Si", "Si", "Si", "Si", "Si", "Si", "Si", "Si", "Si", "Si", "Si", "Si", "Si", "Si", "Si", "Si", "Si", "Si", "Si", "Si", "Si", "Si", "Si", "Si", "Si", "Si", "Si", "Si", "Si", "Si", "Si", "Si", "Si", "Si", "Si", "Si", "Si", "Si", "Si", "Si", "Si", "Zn", "Zn", "Zn", "Zn", "Zn", "Zn", "Zn", "Zn", "Zn", "Zn", "Zn", "Zn", "Cu", "Cu", "Cu", "Cu", "Cu", "Cu", "Cu", "Cu", "Cu", "Cu", "Zn", "Zn", "Zn", "Zn", "Zn", "Zn", "Zn", "Zn", "Zn", "Zn", "Cu", "Cu", "Cu", "Cu", "Cu", "Cu", "Cu", "Cu", "Cu", "Cu", "Zn", "Zn", "Zn", "Zn", "Zn", "Zn", "Zn", "Zn", "Zn", "Zn", "Cu", "Cu", "Cu", "Cu", "Cu", "Cu", "Cu", "Cu", "Cu", "Cu"], "cartesian_positions_angstrom": [[-5.561, 2.086, -17.131], [-5.539, 4.791, -17.12], [-11.702, 4.795, -17.02], [-15.168, 4.794, -16.74], [-8.935, 2.092, -16.724], [-15.143, 2.085, -16.727], [-11.721, 2.081, -17.002], [-2.605, 2.082, -16.945], [-8.893, 4.793, -16.668], [-2.66, 4.798, -16.923], [-13.322, 0.672, -15.599], [-13.309, 3.479, -15.569], [-7.045, 0.745, -15.591], [-7.044, 3.393, -15.57], [-4.228, 0.768, -15.5], [-4.224, 3.392, -15.481], [-1.344, 3.462, -15.235], [-10.499, 3.448, -15.23], [-1.344, 0.705, -15.221], [-10.48, 0.718, -15.23], [-14.804, 2.101, -14.038], [-14.87, 4.804, -14.015], [-12.125, 4.821, -13.833], [-12.216, 2.073, -13.813], [-5.723, 4.757, -13.955], [-8.624, 2.107, -14.029], [-8.41, 4.822, -13.966], [-2.922, 2.108, -13.78], [-5.741, 1.957, -13.863], [-3.086, 4.835, -13.793], [-1.137, 0.684, -12.69], [-10.259, 0.62, -12.724], [-13.466, 2.703, -11.65], [-7.76, 4.131, -11.643], [-5.786, 2.779, -11.621], [-3.826, 4.124, -11.563], [-0.02, 4.102, -11.578], [-11.508, 4.087, -11.527], [-9.613, 2.662, -11.51], [-1.928, 2.697, -11.458], [-13.466, 1.368, -9.678], [-5.788, 1.393, -9.691], [-7.705, 0.007, -9.67], [-3.853, 5.473, -9.636], [-15.376, 5.431, -9.608], [-11.544, 0.004, -9.593], [-9.618, 1.355, -9.56], [-1.915, 1.349, -9.545], [-13.463, 2.703, -7.716], [-5.776, 2.712, -7.727], [-7.682, 4.092, -7.728], [-3.864, 4.09, -7.717], [-11.552, 4.077, -7.681], [-15.373, 4.074, -7.686], [-9.613, 2.741, -7.67], [-1.927, 2.742, -7.663], [-13.463, 1.361, -5.776], [-9.612, 1.359, -5.765], [-5.772, 1.368, -5.783], [-1.928, 1.358, -5.762], [-11.542, 0.003, -5.764], [-7.687, -0.002, -5.784], [-3.855, -0.001, -5.778], [0.002, 0.003, -5.768], [-11.539, 4.08, -3.846], [-7.693, 4.08, -3.846], [-3.846, 4.08, -3.846], [0.0, 4.08, -3.846], [-9.616, 2.72, -3.846], [-5.77, 2.72, -3.846], [-1.923, 2.72, -3.846], [-13.462, 2.72, -3.846], [-9.616, 1.36, -1.923], [-5.77, 1.36, -1.923], [-1.923, 1.36, -1.923], [-13.462, 1.36, -1.923], [-7.693, 0.0, -1.923], [-3.846, 0.0, -1.923], [0.0, 0.0, -1.923], [-11.539, 0.0, -1.923], [-7.693, 4.08, 0.0], [-3.846, 4.08, 0.0], [0.0, 4.08, 0.0], [-11.539, 4.08, 0.0], [-5.77, 2.72, 0.0], [-1.923, 2.72, 0.0], [-13.462, 2.72, 0.0], [-9.616, 2.72, 0.0], [-5.77, 1.36, 1.923], [-1.923, 1.36, 1.923], [-13.462, 1.36, 1.923], [-9.616, 1.36, 1.923], [-3.846, 0.0, 1.923], [0.0, 0.0, 1.923], [-11.539, 0.0, 1.923], [-7.693, 0.0, 1.923], [-3.846, 4.08, 3.846], [0.0, 4.08, 3.846], [-11.539, 4.08, 3.846], [-7.693, 4.08, 3.846], [-1.923, 2.72, 3.846], [-13.462, 2.72, 3.846], [-9.616, 2.72, 3.846], [-5.77, 2.72, 3.846], [-1.922, 1.366, 5.784], [-13.468, 1.357, 5.766], [-9.617, 1.359, 5.776], [-5.766, 1.355, 5.762], [-0.007, -0.004, 5.784], [-11.538, 0.001, 5.765], [-7.696, -0.0, 5.77], [-3.838, -0.004, 5.778], [-13.468, 2.735, 7.674], [-5.768, 2.735, 7.665], [-11.529, 4.071, 7.681], [-7.706, 4.067, 7.686], [-0.012, 4.087, 7.728], [-3.83, 4.084, 7.717], [-1.917, 2.706, 7.732], [-9.618, 2.698, 7.718], [-13.462, 1.342, 9.561], [-5.78, 1.338, 9.547], [-7.705, -0.02, 9.611], [-11.536, 5.431, 9.596], [0.009, -0.006, 9.676], [-3.841, 0.022, 9.64], [-1.907, 1.382, 9.694], [-9.615, 1.357, 9.678], [-13.467, 2.644, 11.514], [-5.767, 2.684, 11.462], [-7.675, 4.087, 11.579], [-11.573, 4.071, 11.528], [-15.32, 4.113, 11.646], [-3.868, 4.11, 11.565], [-1.909, 2.762, 11.63], [-9.614, 2.687, 11.653], [-12.826, 0.6, 12.729], [-6.56, 0.667, 12.692], [-14.678, 4.801, 13.97], [-14.459, 2.086, 14.036], [-4.611, 4.816, 13.795], [-1.966, 1.937, 13.875], [-4.773, 2.086, 13.781], [-8.276, 2.08, 14.044], [-1.984, 4.734, 13.974], [-8.21, 4.782, 14.019], [-10.864, 2.05, 13.816], [-10.958, 4.799, 13.838], [-12.602, 0.695, 15.236], [-6.348, 0.682, 15.224], [-12.582, 3.425, 15.236], [-6.348, 3.439, 15.239], [-0.652, 3.37, 15.576], [-0.653, 0.723, 15.597], [-3.492, 3.37, 15.498], [-3.485, 0.746, 15.518], [-9.772, 3.456, 15.574], [-9.758, 0.649, 15.603], [-5.055, 4.775, 16.947], [-14.188, 4.769, 16.675], [-11.359, 2.057, 17.008], [-5.11, 2.058, 16.968], [-14.146, 2.069, 16.731], [-7.934, 2.061, 16.732], [-11.377, 4.771, 17.027], [-7.909, 4.771, 16.745], [-2.158, 4.767, 17.124], [-2.135, 2.064, 17.136], [-12.968, 0.677, 18.487], [-9.516, 0.687, 18.182], [-6.638, 0.692, 18.429], [-3.733, 0.704, 18.596], [-0.303, 0.688, 18.201], [-12.967, 3.44, 18.507], [-9.514, 3.434, 18.169], [-6.634, 3.425, 18.442], [-3.741, 3.399, 18.606], [-0.297, 3.417, 18.211], [-14.499, 2.046, 19.987], [-11.122, 2.062, 19.675], [-8.218, 2.061, 19.885], [-5.29, 2.053, 20.076], [-1.869, 2.055, 19.774], [-14.528, 4.774, 19.997], [-11.104, 4.772, 19.693], [-8.202, 4.781, 19.904], [-5.273, 4.782, 20.094], [-1.898, 4.766, 19.782], [-12.655, 0.678, 21.163], [-9.786, 0.705, 21.349], [-6.88, 0.713, 21.597], [-3.429, 0.719, 21.263], [-0.715, 0.696, 21.559], [-12.662, 3.423, 21.172], [-9.782, 3.411, 21.364], [-6.879, 3.406, 21.586], [-3.429, 3.396, 21.283], [-0.71, 3.407, 21.568]]}}, {"contact_face": "(100)", "contact_strains_percent": [-1.2, -6.8], "area_angstrom2": 62.8, "formula": "Cu35Si78Zn40", "electron_barrier_eV": 0.75, "hole_barrier_eV": 0.37, "interface_energy_J_per_m2": 1.06, "k_mesh": [6, 2, 1], "largest_force_eV_per_angstrom": 0.023, "relaxation_settled": true, "thickest_mixed_layer_angstrom": 0.0, "contact_atoms": 75, "contact_atoms_over_3.6_angstrom_from_the_semiconductors": 56, "structure_from_the_learned_potential": {"lattice_angstrom": [[0.0, 5.44, 0.0], [-11.539, 0.0, 0.0], [0.953, 2.69, 40.333]], "species": ["Zn", "Zn", "Zn", "Zn", "Zn", "Zn", "Zn", "Zn", "Cu", "Cu", "Cu", "Cu", "Cu", "Cu", "Cu", "Cu", "Zn", "Zn", "Zn", "Zn", "Zn", "Zn", "Zn", "Zn", "Cu", "Cu", "Si", "Si", "Si", "Si", "Si", "Si", "Si", "Si", "Si", "Si", "Si", "Si", "Si", "Si", "Si", "Si", "Si", "Si", "Si", "Si", "Si", "Si", "Si", "Si", "Si", "Si", "Si", "Si", "Si", "Si", "Si", "Si", "Si", "Si", "Si", "Si", "Si", "Si", "Si", "Si", "Si", "Si", "Si", "Si", "Si", "Si", "Si", "Si", "Si", "Si", "Si", "Si", "Si", "Si", "Si", "Si", "Si", "Si", "Si", "Si", "Si", "Si", "Si", "Si", "Si", "Si", "Si", "Si", "Si", "Si", "Si", "Si", "Si", "Si", "Si", "Si", "Si", "Si", "Cu", "Zn", "Zn", "Zn", "Zn", "Zn", "Zn", "Zn", "Zn", "Cu", "Cu", "Cu", "Cu", "Cu", "Cu", "Cu", "Cu", "Zn", "Zn", "Zn", "Zn", "Zn", "Zn", "Zn", "Zn", "Cu", "Cu", "Cu", "Cu", "Cu", "Cu", "Cu", "Cu", "Zn", "Zn", "Zn", "Zn", "Zn", "Zn", "Zn", "Zn", "Cu", "Cu", "Cu", "Cu", "Cu", "Cu", "Cu", "Cu"], "cartesian_positions_angstrom": [[-2.305, 2.041, -17.029], [-11.103, 4.783, -17.081], [-8.091, 4.784, -17.071], [-5.351, 2.041, -17.02], [-2.338, 4.772, -17.017], [-11.068, 2.052, -17.071], [-5.316, 4.773, -17.009], [-8.123, 2.053, -17.06], [-3.824, 0.708, -15.531], [-9.602, 0.676, -15.552], [-3.825, 3.363, -15.521], [-9.603, 3.46, -15.538], [-0.917, 3.409, -15.405], [-6.735, 3.414, -15.396], [-0.92, 0.692, -15.356], [-6.734, 0.69, -15.346], [-5.193, 2.024, -13.883], [-8.256, 4.799, -13.877], [-10.954, 4.798, -13.877], [-2.458, 2.024, -13.885], [-5.116, 4.734, -13.846], [-8.316, 2.09, -13.845], [-2.528, 4.731, -13.85], [-10.882, 2.087, -13.842], [-6.719, 0.689, -12.538], [-0.943, 0.691, -12.529], [-3.833, 4.082, -11.657], [-9.604, 2.737, -11.651], [-5.784, 2.686, -11.535], [-7.655, 4.136, -11.534], [-1.885, 2.689, -11.536], [-0.011, 4.136, -11.531], [-3.837, 5.411, -9.677], [-9.606, 1.405, -9.674], [-5.744, 1.343, -9.61], [-1.929, 1.344, -9.61], [-7.698, 0.033, -9.606], [-11.516, 0.035, -9.605], [-9.609, 2.728, -7.717], [-3.839, 4.084, -7.72], [-1.918, 2.726, -7.692], [-5.761, 2.726, -7.693], [-7.688, 4.087, -7.691], [-11.529, 4.086, -7.691], [-1.92, 1.364, -5.772], [-9.612, 1.367, -5.784], [-5.764, 1.364, -5.772], [0.003, 0.004, -5.768], [-7.69, 0.004, -5.768], [-3.843, -0.001, -5.782], [0.0, 4.08, -3.846], [-7.693, 4.08, -3.846], [-3.846, 4.08, -3.846], [-9.616, 2.72, -3.846], [-5.77, 2.72, -3.846], [-1.923, 2.72, -3.846], [-9.616, 1.36, -1.923], [-5.77, 1.36, -1.923], [-1.923, 1.36, -1.923], [-7.693, 0.0, -1.923], [-3.846, 0.0, -1.923], [0.0, 0.0, -1.923], [-7.693, 4.08, 0.0], [-3.846, 4.08, 0.0], [0.0, 4.08, 0.0], [-5.77, 2.72, 0.0], [-1.923, 2.72, 0.0], [-9.616, 2.72, 0.0], [-5.77, 1.36, 1.923], [-1.923, 1.36, 1.923], [-9.616, 1.36, 1.923], [-3.846, 0.0, 1.923], [0.0, 0.0, 1.923], [-7.693, 0.0, 1.923], [-3.846, 4.08, 3.846], [0.0, 4.08, 3.846], [-7.693, 4.08, 3.846], [-1.923, 2.72, 3.846], [-9.616, 2.72, 3.846], [-5.77, 2.72, 3.846], [-1.922, 1.355, 5.765], [-9.617, 1.363, 5.777], [-5.778, 1.362, 5.779], [0.002, -0.005, 5.78], [-7.698, -0.005, 5.778], [-3.854, 0.003, 5.766], [-3.855, 4.069, 7.675], [-1.928, 2.721, 7.677], [-11.541, 4.076, 7.712], [-7.7, 4.081, 7.713], [-5.78, 2.713, 7.714], [-9.621, 2.709, 7.715], [-1.93, 1.34, 9.587], [-3.86, -0.002, 9.59], [-11.558, 5.43, 9.647], [-7.695, 0.003, 9.646], [-5.771, 1.352, 9.647], [-9.636, 1.343, 9.645], [-1.955, 2.668, 11.522], [-3.835, 4.103, 11.524], [-9.632, 2.713, 11.558], [-7.697, 4.071, 11.558], [-0.024, 4.101, 11.596], [-5.77, 2.676, 11.598], [-2.876, 0.661, 12.564], [-7.191, 2.054, 13.753], [-10.087, 4.705, 13.757], [-9.98, 1.898, 13.766], [-7.31, 4.863, 13.771], [-1.173, 4.722, 13.791], [-4.565, 2.054, 13.792], [-1.262, 1.998, 13.828], [-4.493, 4.774, 13.832], [-2.87, 0.66, 15.231], [-2.87, 3.388, 15.289], [-8.643, 3.378, 15.419], [-8.644, 0.667, 15.445], [-11.416, 3.321, 15.444], [-5.872, 3.445, 15.444], [-11.399, 0.687, 15.455], [-5.885, 0.644, 15.456], [-4.308, 2.024, 16.886], [-1.432, 4.743, 16.892], [-4.272, 4.754, 16.906], [-1.472, 2.013, 16.908], [-10.075, 4.728, 17.071], [-7.211, 2.038, 17.07], [-7.249, 4.742, 17.075], [-10.041, 2.026, 17.081], [-5.685, 0.658, 18.538], [-2.873, 0.663, 18.498], [-11.599, 0.666, 18.548], [-8.641, 0.663, 18.63], [-5.676, 3.395, 18.537], [-2.873, 3.382, 18.496], [-11.609, 3.37, 18.546], [-8.64, 3.384, 18.644], [-7.155, 2.022, 20.13], [-4.257, 2.02, 20.139], [-1.5, 2.017, 20.143], [-10.119, 2.019, 20.136], [-7.163, 4.748, 20.136], [-4.255, 4.746, 20.139], [-1.492, 4.744, 20.139], [-10.119, 4.746, 20.134], [-5.725, 0.664, 21.688], [-2.878, 0.65, 21.814], [-11.56, 0.661, 21.68], [-8.637, 0.673, 21.725], [-5.724, 3.382, 21.668], [-2.878, 3.385, 21.799], [-11.561, 3.382, 21.661], [-8.637, 3.379, 21.708]]}, "structure_relaxed_in_r2scan": {"lattice_angstrom": [[0.0, 5.44, 0.0], [-11.539, 0.0, 0.0], [0.952, 2.694, 40.379]], "species": ["Zn", "Zn", "Zn", "Zn", "Zn", "Zn", "Zn", "Zn", "Cu", "Cu", "Cu", "Cu", "Cu", "Cu", "Cu", "Cu", "Zn", "Zn", "Zn", "Zn", "Zn", "Zn", "Zn", "Zn", "Cu", "Cu", "Si", "Si", "Si", "Si", "Si", "Si", "Si", "Si", "Si", "Si", "Si", "Si", "Si", "Si", "Si", "Si", "Si", "Si", "Si", "Si", "Si", "Si", "Si", "Si", "Si", "Si", "Si", "Si", "Si", "Si", "Si", "Si", "Si", "Si", "Si", "Si", "Si", "Si", "Si", "Si", "Si", "Si", "Si", "Si", "Si", "Si", "Si", "Si", "Si", "Si", "Si", "Si", "Si", "Si", "Si", "Si", "Si", "Si", "Si", "Si", "Si", "Si", "Si", "Si", "Si", "Si", "Si", "Si", "Si", "Si", "Si", "Si", "Si", "Si", "Si", "Si", "Si", "Si", "Cu", "Zn", "Zn", "Zn", "Zn", "Zn", "Zn", "Zn", "Zn", "Cu", "Cu", "Cu", "Cu", "Cu", "Cu", "Cu", "Cu", "Zn", "Zn", "Zn", "Zn", "Zn", "Zn", "Zn", "Zn", "Cu", "Cu", "Cu", "Cu", "Cu", "Cu", "Cu", "Cu", "Zn", "Zn", "Zn", "Zn", "Zn", "Zn", "Zn", "Zn", "Cu", "Cu", "Cu", "Cu", "Cu", "Cu", "Cu", "Cu"], "cartesian_positions_angstrom": [[-2.295, 2.053, -17.033], [-11.079, 4.772, -17.112], [-8.107, 4.772, -17.1], [-5.355, 2.051, -17.026], [-2.348, 4.772, -17.02], [-11.041, 2.051, -17.103], [-5.311, 4.772, -17.009], [-8.155, 2.049, -17.088], [-3.822, 0.726, -15.54], [-9.603, 0.659, -15.551], [-3.823, 3.358, -15.522], [-9.603, 3.462, -15.533], [-0.892, 3.409, -15.424], [-6.756, 3.412, -15.414], [-0.893, 0.69, -15.402], [-6.756, 0.697, -15.387], [-5.224, 2.026, -13.904], [-8.231, 4.801, -13.883], [-10.976, 4.795, -13.881], [-2.419, 2.019, -13.91], [-5.126, 4.744, -13.877], [-8.312, 2.084, -13.853], [-2.51, 4.736, -13.88], [-10.891, 2.078, -13.851], [-6.711, 0.686, -12.52], [-0.942, 0.688, -12.507], [-3.841, 4.097, -11.644], [-9.608, 2.721, -11.628], [-5.779, 2.688, -11.534], [-7.666, 4.128, -11.528], [-1.9, 2.689, -11.538], [-0.01, 4.125, -11.525], [-3.841, 5.423, -9.666], [-9.61, 1.387, -9.659], [-5.754, 1.35, -9.599], [-1.93, 1.352, -9.601], [-7.697, 0.02, -9.591], [-11.525, 0.023, -9.594], [-9.612, 2.724, -7.712], [-3.842, 4.086, -7.716], [-1.924, 2.726, -7.687], [-5.761, 2.726, -7.687], [-7.691, 4.08, -7.683], [-11.534, 4.081, -7.685], [-1.922, 1.361, -5.769], [-9.614, 1.365, -5.78], [-5.766, 1.361, -5.769], [0.004, 0.003, -5.766], [-7.692, 0.003, -5.766], [-3.844, -0.001, -5.779], [0.0, 4.08, -3.846], [-7.693, 4.08, -3.846], [-3.846, 4.08, -3.846], [-9.616, 2.72, -3.846], [-5.77, 2.72, -3.846], [-1.923, 2.72, -3.846], [-9.616, 1.36, -1.923], [-5.77, 1.36, -1.923], [-1.923, 1.36, -1.923], [-7.693, 0.0, -1.923], [-3.846, 0.0, -1.923], [0.0, 0.0, -1.923], [-7.693, 4.08, 0.0], [-3.846, 4.08, 0.0], [0.0, 4.08, 0.0], [-5.77, 2.72, 0.0], [-1.923, 2.72, 0.0], [-9.616, 2.72, 0.0], [-5.77, 1.36, 1.923], [-1.923, 1.36, 1.923], [-9.616, 1.36, 1.923], [-3.846, 0.0, 1.923], [0.0, 0.0, 1.923], [-7.693, 0.0, 1.923], [-3.846, 4.08, 3.846], [0.0, 4.08, 3.846], [-7.693, 4.08, 3.846], [-1.923, 2.72, 3.846], [-9.616, 2.72, 3.846], [-5.77, 2.72, 3.846], [-1.92, 1.352, 5.761], [-9.616, 1.363, 5.776], [-5.779, 1.364, 5.778], [0.005, -0.005, 5.777], [-7.697, -0.005, 5.777], [-3.855, 0.006, 5.762], [-3.854, 4.067, 7.665], [-1.923, 2.728, 7.665], [-11.536, 4.079, 7.71], [-7.7, 4.083, 7.711], [-5.78, 2.716, 7.713], [-9.617, 2.712, 7.71], [-1.93, 1.355, 9.57], [-3.849, -0.008, 9.575], [-11.555, 5.448, 9.634], [-7.691, 0.0, 9.64], [-5.762, 1.342, 9.635], [-9.627, 1.354, 9.638], [-1.944, 2.67, 11.518], [-3.832, 4.107, 11.52], [-9.635, 2.718, 11.554], [-7.684, 4.074, 11.556], [-0.031, 4.115, 11.577], [-5.753, 2.671, 11.581], [-2.876, 0.665, 12.556], [-7.211, 2.064, 13.766], [-10.07, 4.709, 13.764], [-9.966, 1.912, 13.773], [-7.323, 4.863, 13.779], [-1.164, 4.725, 13.806], [-4.582, 2.045, 13.808], [-1.261, 1.999, 13.838], [-4.488, 4.772, 13.843], [-2.869, 0.66, 15.228], [-2.871, 3.385, 15.266], [-8.644, 3.385, 15.434], [-8.647, 0.674, 15.457], [-11.389, 3.318, 15.443], [-5.897, 3.454, 15.446], [-11.377, 0.7, 15.455], [-5.911, 0.631, 15.46], [-4.308, 2.025, 16.856], [-1.427, 4.748, 16.862], [-4.265, 4.751, 16.886], [-1.483, 2.022, 16.887], [-10.077, 4.733, 17.086], [-7.206, 2.035, 17.088], [-7.264, 4.738, 17.092], [-10.035, 2.031, 17.097], [-5.656, 0.652, 18.522], [-2.873, 0.664, 18.491], [-11.629, 0.676, 18.534], [-8.644, 0.667, 18.652], [-5.649, 3.406, 18.531], [-2.874, 3.392, 18.484], [-11.638, 3.365, 18.541], [-8.644, 3.378, 18.666], [-7.115, 2.026, 20.13], [-4.255, 2.024, 20.154], [-1.518, 2.019, 20.161], [-10.147, 2.022, 20.139], [-7.149, 4.753, 20.135], [-4.249, 4.748, 20.157], [-1.485, 4.742, 20.157], [-10.149, 4.748, 20.138], [-5.721, 0.661, 21.723], [-2.879, 0.646, 21.836], [-11.567, 0.672, 21.718], [-8.635, 0.682, 21.697], [-5.721, 3.39, 21.711], [-2.881, 3.396, 21.84], [-11.569, 3.378, 21.706], [-8.636, 3.377, 21.694]]}}, {"contact_face": "(100)", "contact_strains_percent": [4.2, -1.8], "area_angstrom2": 104.6, "formula": "Cu49Si130Zn59", "electron_barrier_eV": 0.58, "hole_barrier_eV": 0.54, "interface_energy_J_per_m2": 1.18, "k_mesh": [4, 2, 1], "largest_force_eV_per_angstrom": 0.038, "relaxation_settled": true, "thickest_mixed_layer_angstrom": 0.0, "contact_atoms": 108, "contact_atoms_over_3.6_angstrom_from_the_semiconductors": 77, "structure_from_the_learned_potential": {"lattice_angstrom": [[-7.693, 5.44, 0.0], [-3.846, -10.879, 0.0], [-1.555, 0.446, 38.611]], "species": ["Zn", "Zn", "Zn", "Zn", "Zn", "Zn", "Zn", "Zn", "Zn", "Zn", "Zn", "Zn", "Cu", "Cu", "Cu", "Cu", "Cu", "Cu", "Cu", "Cu", "Cu", "Cu", "Cu", "Cu", "Zn", "Zn", "Zn", "Zn", "Zn", "Zn", "Zn", "Zn", "Zn", "Zn", "Zn", "Zn", "Si", "Si", "Si", "Si", "Si", "Si", "Si", "Si", "Si", "Si", "Si", "Si", "Si", "Si", "Si", "Si", "Si", "Si", "Si", "Si", "Si", "Si", "Si", "Si", "Si", "Si", "Si", "Si", "Si", "Si", "Si", "Si", "Si", "Si", "Si", "Si", "Si", "Si", "Si", "Si", "Si", "Si", "Si", "Si", "Si", "Si", "Si", "Si", "Si", "Si", "Si", "Si", "Si", "Si", "Si", "Si", "Si", "Si", "Si", "Si", "Si", "Si", "Si", "Si", "Si", "Si", "Si", "Si", "Si", "Si", "Si", "Si", "Si", "Si", "Si", "Si", "Si", "Si", "Si", "Si", "Si", "Si", "Si", "Si", "Si", "Si", "Si", "Si", "Si", "Si", "Si", "Si", "Si", "Si", "Si", "Si", "Si", "Si", "Si", "Si", "Si", "Si", "Si", "Si", "Si", "Si", "Si", "Si", "Si", "Si", "Si", "Si", "Si", "Si", "Si", "Si", "Si", "Si", "Si", "Si", "Si", "Si", "Si", "Si", "Si", "Si", "Si", "Si", "Si", "Si", "Cu", "Zn", "Zn", "Zn", "Zn", "Zn", "Zn", "Zn", "Zn", "Zn", "Zn", "Zn", "Cu", "Cu", "Cu", "Cu", "Cu", "Cu", "Cu", "Cu", "Cu", "Cu", "Cu", "Cu", "Zn", "Zn", "Zn", "Zn", "Zn", "Zn", "Zn", "Zn", "Zn", "Zn", "Zn", "Zn", "Cu", "Cu", "Cu", "Cu", "Cu", "Cu", "Cu", "Cu", "Cu", "Cu", "Cu", "Cu", "Zn", "Zn", "Zn", "Zn", "Zn", "Zn", "Zn", "Zn", "Zn", "Zn", "Zn", "Zn", "Cu", "Cu", "Cu", "Cu", "Cu", "Cu", "Cu", "Cu", "Cu", "Cu", "Cu", "Cu"], "cartesian_positions_angstrom": [[-8.29, -3.433, -16.657], [-7.091, -0.706, -16.579], [-5.952, 2.09, -16.617], [-8.897, -6.183, -16.67], [-1.436, -2.447, -16.428], [-4.297, -1.76, -16.369], [-3.105, 1.172, -16.396], [-2.366, -5.152, -16.372], [-0.632, 0.288, -16.269], [-3.344, -7.854, -16.338], [-5.935, -7.098, -16.253], [-4.975, -4.458, -16.151], [-7.923, 1.202, -15.253], [-9.981, -4.545, -15.214], [-7.214, -5.082, -15.184], [-6.504, -2.595, -15.176], [-5.152, 0.261, -15.197], [-6.859, 3.851, -15.199], [-9.047, -1.533, -15.092], [-4.14, 2.938, -15.044], [-2.503, -0.721, -14.894], [-3.116, -3.412, -14.742], [-5.723, -9.078, -14.13], [-3.705, -5.852, -14.064], [-4.617, -1.677, -13.758], [-1.003, -2.408, -13.759], [-7.079, -0.577, -13.74], [-3.264, -8.302, -13.747], [-6.108, 1.922, -13.673], [-6.145, -6.641, -13.652], [-8.916, -6.093, -13.552], [-8.306, -3.468, -13.57], [-0.187, 0.064, -13.518], [-5.463, -4.152, -13.469], [-3.762, 0.664, -13.066], [-9.31, 0.599, -13.132], [-3.869, -6.749, -11.782], [-5.797, -8.304, -11.76], [-9.579, -2.715, -11.556], [-5.785, -2.674, -11.541], [-7.685, -6.797, -11.521], [-7.668, 4.1, -11.516], [-7.731, -1.264, -11.514], [-5.741, 2.713, -11.472], [-1.909, -2.752, -11.476], [-3.804, -1.328, -11.435], [-3.848, -5.467, -9.733], [-5.766, -9.49, -9.679], [-7.664, -5.41, -9.636], [-5.738, -4.062, -9.634], [-9.613, -4.085, -9.65], [-3.859, -10.857, -9.61], [-1.919, -4.117, -9.588], [-5.768, 1.368, -9.562], [-7.675, 0.012, -9.557], [-3.839, 0.039, -9.552], [-3.837, -6.796, -7.759], [-9.612, -2.729, -7.714], [-5.744, -2.729, -7.688], [-5.769, -8.137, -7.737], [-7.686, -6.77, -7.704], [-7.704, 4.091, -7.69], [-1.927, -2.726, -7.676], [-5.767, 2.75, -7.668], [-3.832, -1.355, -7.658], [-7.678, -1.383, -7.674], [-5.756, -4.085, -5.766], [-5.767, 1.366, -5.764], [-1.92, -4.088, -5.762], [-5.766, -9.5, -5.792], [-9.619, -4.077, -5.776], [-3.84, 0.014, -5.755], [-7.689, -5.431, -5.768], [-0.007, 0.006, -5.766], [-3.84, -5.454, -5.796], [-7.687, -0.004, -5.766], [-3.846, -1.36, -3.846], [-7.693, -6.8, -3.846], [-7.693, 4.08, -3.846], [-3.846, -6.8, -3.846], [-7.693, -1.36, -3.846], [-5.77, -8.159, -3.846], [-5.77, -2.72, -3.846], [-9.616, -2.72, -3.846], [-1.923, -2.72, -3.846], [-5.77, 2.72, -3.846], [-5.77, -9.519, -1.923], [-5.77, -4.08, -1.923], [-9.616, -4.08, -1.923], [-1.923, -4.08, -1.923], [-5.77, 1.36, -1.923], [-3.846, -5.44, -1.923], [-3.846, 0.0, -1.923], [-7.693, 0.0, -1.923], [0.0, 0.0, -1.923], [-7.693, -5.44, -1.923], [-3.846, -6.8, 0.0], [-3.846, -1.36, 0.0], [-7.693, -1.36, 0.0], [-7.693, 4.08, 0.0], [-7.693, -6.8, 0.0], [-1.923, -2.72, 0.0], [-5.77, -8.159, 0.0], [-5.77, 2.72, 0.0], [-9.616, -2.72, 0.0], [-5.77, -2.72, 0.0], [-1.923, -4.08, 1.923], [-5.77, -9.519, 1.923], [-5.77, 1.36, 1.923], [-9.616, -4.08, 1.923], [-5.77, -4.08, 1.923], [0.0, 0.0, 1.923], [-3.846, -5.44, 1.923], [-7.693, -5.44, 1.923], [-7.693, 0.0, 1.923], [-3.846, 0.0, 1.923], [-7.693, 4.08, 3.846], [-3.846, -6.8, 3.846], [-7.693, -6.8, 3.846], [-7.693, -1.36, 3.846], [-3.846, -1.36, 3.846], [-9.616, -2.72, 3.846], [-1.923, -2.72, 3.846], [-5.77, -2.72, 3.846], [-5.77, 2.72, 3.846], [-5.77, -8.159, 3.846], [-9.626, -4.09, 5.754], [-1.93, -4.07, 5.795], [-5.771, -4.071, 5.774], [-5.768, 1.352, 5.764], [-5.772, -9.528, 5.766], [-7.702, 0.005, 5.764], [-0.007, -0.014, 5.777], [-3.848, -0.015, 5.797], [-7.692, -5.434, 5.757], [-3.853, -5.436, 5.769], [-7.685, -6.821, 7.652], [-9.637, -2.71, 7.65], [-7.693, 4.051, 7.7], [-5.783, -2.701, 7.696], [-7.716, -1.351, 7.686], [-5.758, 2.701, 7.689], [-3.862, -6.788, 7.697], [-5.768, -8.184, 7.698], [-3.847, -1.358, 7.757], [-1.936, -2.731, 7.757], [-7.702, -5.43, 9.551], [-9.63, -4.107, 9.546], [-7.713, 0.035, 9.588], [-5.795, -4.061, 9.616], [-5.768, 1.311, 9.591], [-7.693, 5.405, 9.623], [-3.865, -5.403, 9.618], [-1.929, 1.309, 9.62], [-3.857, -0.055, 9.742], [-1.935, -4.044, 9.738], [-9.565, -2.677, 11.383], [-7.768, -6.846, 11.404], [-3.848, -6.788, 11.514], [-5.801, -8.187, 11.513], [-7.71, -1.26, 11.516], [-5.769, 2.604, 11.522], [-5.84, -2.76, 11.587], [-7.656, 4.092, 11.59], [-3.873, -1.352, 11.782], [-1.928, -2.762, 11.782], [-8.648, -4.754, 12.413], [-3.869, -5.041, 13.325], [-1.976, 0.971, 13.334], [-4.832, 1.446, 13.542], [-8.596, -0.104, 13.539], [-10.683, -5.651, 13.59], [-6.606, -3.902, 13.609], [-7.482, 2.448, 13.603], [-5.996, -1.131, 13.641], [-7.445, -6.433, 13.768], [-9.917, -3.099, 13.731], [-4.808, -7.488, 13.792], [-3.566, -0.771, 14.099], [-2.217, -3.365, 14.095], [-1.1, -1.074, 14.793], [-4.683, -3.03, 14.889], [-8.708, -4.758, 15.07], [-2.78, -6.569, 15.064], [-5.575, 3.365, 15.131], [-6.783, -8.368, 15.121], [-7.957, -2.058, 15.113], [-6.711, 0.701, 15.126], [-5.529, -5.553, 15.172], [-4.096, -9.456, 15.152], [-2.84, -2.078, 16.294], [-7.773, 2.584, 16.346], [-5.807, -1.246, 16.344], [-2.194, 0.479, 16.368], [-3.541, -4.627, 16.372], [-4.72, 1.394, 16.4], [-8.703, -0.028, 16.386], [-10.658, -5.777, 16.431], [-6.742, -3.797, 16.414], [-9.853, -3.034, 16.519], [-7.558, -6.474, 16.495], [-4.731, -7.49, 16.51], [-4.741, -2.958, 17.815], [-1.798, -3.758, 18.015], [-6.735, 0.703, 17.781], [-5.547, -5.548, 17.796], [-2.779, -6.472, 17.91], [-7.922, -2.053, 17.811], [-6.696, -8.442, 17.804], [-4.061, -9.494, 17.891], [-8.74, -4.758, 17.842], [-3.985, -0.43, 17.896], [-1.035, -1.177, 17.945], [-5.671, 3.376, 17.827], [-5.945, -1.23, 19.229], [-2.945, -2.061, 19.378], [-7.542, 2.527, 19.351], [-6.748, -3.857, 19.159], [-3.78, -4.679, 19.324], [-8.564, -0.234, 19.376], [-7.558, -6.518, 19.157], [-4.768, -7.467, 19.228], [-9.767, -3.03, 19.339], [-4.765, 1.527, 19.23], [-2.144, 0.594, 19.309], [-10.561, -5.703, 19.332], [-4.938, -2.99, 20.701], [-1.871, -3.79, 20.762], [-6.568, 0.615, 20.763], [-5.75, -5.638, 20.677], [-2.97, -6.496, 20.706], [-7.701, -2.256, 20.797], [-6.685, -8.311, 20.653], [-4.173, -9.367, 20.754], [-8.414, -4.81, 20.79], [-4.045, -0.307, 20.746], [-1.06, -1.086, 20.782], [-5.46, 3.398, 20.649]]}, "structure_relaxed_in_r2scan": {"lattice_angstrom": [[-7.693, 5.44, 0.0], [-3.846, -10.879, 0.0], [-1.559, 0.432, 38.653]], "species": ["Zn", "Zn", "Zn", "Zn", "Zn", "Zn", "Zn", "Zn", "Zn", "Zn", "Zn", "Zn", "Cu", "Cu", "Cu", "Cu", "Cu", "Cu", "Cu", "Cu", "Cu", "Cu", "Cu", "Cu", "Zn", "Zn", "Zn", "Zn", "Zn", "Zn", "Zn", "Zn", "Zn", "Zn", "Zn", "Zn", "Si", "Si", "Si", "Si", "Si", "Si", "Si", "Si", "Si", "Si", "Si", "Si", "Si", "Si", "Si", "Si", "Si", "Si", "Si", "Si", "Si", "Si", "Si", "Si", "Si", "Si", "Si", "Si", "Si", "Si", "Si", "Si", "Si", "Si", "Si", "Si", "Si", "Si", "Si", "Si", "Si", "Si", "Si", "Si", "Si", "Si", "Si", "Si", "Si", "Si", "Si", "Si", "Si", "Si", "Si", "Si", "Si", "Si", "Si", "Si", "Si", "Si", "Si", "Si", "Si", "Si", "Si", "Si", "Si", "Si", "Si", "Si", "Si", "Si", "Si", "Si", "Si", "Si", "Si", "Si", "Si", "Si", "Si", "Si", "Si", "Si", "Si", "Si", "Si", "Si", "Si", "Si", "Si", "Si", "Si", "Si", "Si", "Si", "Si", "Si", "Si", "Si", "Si", "Si", "Si", "Si", "Si", "Si", "Si", "Si", "Si", "Si", "Si", "Si", "Si", "Si", "Si", "Si", "Si", "Si", "Si", "Si", "Si", "Si", "Si", "Si", "Si", "Si", "Si", "Si", "Cu", "Zn", "Zn", "Zn", "Zn", "Zn", "Zn", "Zn", "Zn", "Zn", "Zn", "Zn", "Cu", "Cu", "Cu", "Cu", "Cu", "Cu", "Cu", "Cu", "Cu", "Cu", "Cu", "Cu", "Zn", "Zn", "Zn", "Zn", "Zn", "Zn", "Zn", "Zn", "Zn", "Zn", "Zn", "Zn", "Cu", "Cu", "Cu", "Cu", "Cu", "Cu", "Cu", "Cu", "Cu", "Cu", "Cu", "Cu", "Zn", "Zn", "Zn", "Zn", "Zn", "Zn", "Zn", "Zn", "Zn", "Zn", "Zn", "Zn", "Cu", "Cu", "Cu", "Cu", "Cu", "Cu", "Cu", "Cu", "Cu", "Cu", "Cu", "Cu"], "cartesian_positions_angstrom": [[-8.312, -3.406, -16.645], [-7.097, -0.7, -16.574], [-5.925, 2.098, -16.637], [-8.884, -6.178, -16.682], [-1.435, -2.446, -16.442], [-4.309, -1.744, -16.384], [-3.122, 1.2, -16.428], [-2.354, -5.153, -16.394], [-0.643, 0.301, -16.284], [-3.306, -7.834, -16.353], [-5.938, -7.103, -16.238], [-4.972, -4.462, -16.155], [-7.906, 1.232, -15.256], [-10.0, -4.563, -15.22], [-7.204, -5.063, -15.188], [-6.501, -2.585, -15.154], [-5.138, 0.267, -15.182], [-6.857, 3.839, -15.218], [-9.036, -1.491, -15.059], [-4.149, 2.942, -15.036], [-2.52, -0.694, -14.936], [-3.132, -3.403, -14.787], [-5.752, -9.089, -14.134], [-3.706, -5.853, -14.092], [-4.594, -1.667, -13.739], [-1.049, -2.382, -13.77], [-7.08, -0.548, -13.741], [-3.265, -8.305, -13.761], [-6.091, 1.936, -13.685], [-6.174, -6.639, -13.641], [-8.929, -6.097, -13.569], [-8.311, -3.462, -13.588], [-0.209, 0.06, -13.55], [-5.449, -4.152, -13.473], [-3.753, 0.651, -13.024], [-9.336, 0.622, -13.163], [-3.895, -6.746, -11.792], [-5.816, -8.327, -11.756], [-9.575, -2.704, -11.562], [-5.763, -2.715, -11.506], [-7.71, -6.801, -11.519], [-7.683, 4.104, -11.521], [-7.692, -1.284, -11.524], [-5.765, 2.699, -11.469], [-1.908, -2.769, -11.462], [-3.8, -1.352, -11.406], [-3.848, -5.482, -9.723], [-5.776, -9.494, -9.663], [-7.673, -5.416, -9.635], [-5.735, -4.088, -9.6], [-9.618, -4.081, -9.655], [-3.868, -10.854, -9.608], [-1.911, -4.14, -9.58], [-5.772, 1.36, -9.557], [-7.668, -0.01, -9.565], [-3.843, 0.031, -9.537], [-3.837, -6.805, -7.751], [-9.615, -2.735, -7.714], [-5.748, -2.73, -7.678], [-5.769, -8.137, -7.731], [-7.689, -6.775, -7.704], [-7.702, 4.084, -7.695], [-1.925, -2.732, -7.681], [-5.765, 2.743, -7.671], [-3.835, -1.363, -7.652], [-7.684, -1.389, -7.675], [-5.759, -4.088, -5.762], [-5.769, 1.364, -5.763], [-1.919, -4.091, -5.763], [-5.768, -9.504, -5.791], [-9.62, -4.08, -5.777], [-3.84, 0.013, -5.753], [-7.69, -5.434, -5.769], [-0.007, 0.003, -5.77], [-3.84, -5.453, -5.796], [-7.686, -0.007, -5.767], [-3.846, -1.36, -3.846], [-7.693, -6.8, -3.846], [-7.693, 4.08, -3.846], [-3.846, -6.8, -3.846], [-7.693, -1.36, -3.846], [-5.77, -8.159, -3.846], [-5.77, -2.72, -3.846], [-9.616, -2.72, -3.846], [-1.923, -2.72, -3.846], [-5.77, 2.72, -3.846], [-5.77, -9.519, -1.923], [-5.77, -4.08, -1.923], [-9.616, -4.08, -1.923], [-1.923, -4.08, -1.923], [-5.77, 1.36, -1.923], [-3.846, -5.44, -1.923], [-3.846, 0.0, -1.923], [-7.693, 0.0, -1.923], [0.0, 0.0, -1.923], [-7.693, -5.44, -1.923], [-3.846, -6.8, 0.0], [-3.846, -1.36, 0.0], [-7.693, -1.36, 0.0], [-7.693, 4.08, 0.0], [-7.693, -6.8, 0.0], [-1.923, -2.72, 0.0], [-5.77, -8.159, 0.0], [-5.77, 2.72, 0.0], [-9.616, -2.72, 0.0], [-5.77, -2.72, 0.0], [-1.923, -4.08, 1.923], [-5.77, -9.519, 1.923], [-5.77, 1.36, 1.923], [-9.616, -4.08, 1.923], [-5.77, -4.08, 1.923], [0.0, 0.0, 1.923], [-3.846, -5.44, 1.923], [-7.693, -5.44, 1.923], [-7.693, 0.0, 1.923], [-3.846, 0.0, 1.923], [-7.693, 4.08, 3.846], [-3.846, -6.8, 3.846], [-7.693, -6.8, 3.846], [-7.693, -1.36, 3.846], [-3.846, -1.36, 3.846], [-9.616, -2.72, 3.846], [-1.923, -2.72, 3.846], [-5.77, -2.72, 3.846], [-5.77, 2.72, 3.846], [-5.77, -8.159, 3.846], [-9.624, -4.089, 5.75], [-1.93, -4.071, 5.796], [-5.771, -4.068, 5.774], [-5.766, 1.353, 5.763], [-5.767, -9.528, 5.768], [-7.701, 0.007, 5.762], [-0.002, -0.013, 5.775], [-3.843, -0.009, 5.797], [-7.688, -5.433, 5.754], [-3.853, -5.432, 5.766], [-7.682, -6.813, 7.653], [-9.632, -2.707, 7.644], [-7.691, 4.051, 7.695], [-5.777, -2.692, 7.693], [-7.713, -1.347, 7.68], [-5.752, 2.706, 7.684], [-3.858, -6.786, 7.691], [-5.764, -8.175, 7.698], [-3.84, -1.357, 7.751], [-1.933, -2.725, 7.751], [-7.692, -5.421, 9.546], [-9.624, -4.094, 9.536], [-7.71, 0.046, 9.572], [-5.789, -4.047, 9.608], [-5.749, 1.31, 9.576], [-7.679, 5.408, 9.61], [-3.856, -5.381, 9.593], [-1.921, 1.298, 9.604], [-3.846, -0.065, 9.742], [-1.926, -4.027, 9.735], [-9.563, -2.678, 11.379], [-7.743, -6.831, 11.399], [-3.834, -6.78, 11.475], [-5.784, -8.168, 11.481], [-7.714, -1.246, 11.496], [-5.734, 2.599, 11.504], [-5.83, -2.741, 11.588], [-7.63, 4.083, 11.576], [-3.852, -1.338, 11.801], [-1.912, -2.763, 11.794], [-8.658, -4.757, 12.4], [-3.86, -5.046, 13.324], [-1.966, 0.977, 13.335], [-4.868, 1.478, 13.556], [-8.583, -0.122, 13.541], [-10.698, -5.652, 13.6], [-6.61, -3.9, 13.608], [-7.44, 2.478, 13.609], [-6.04, -1.138, 13.63], [-7.482, -6.425, 13.784], [-9.892, -3.109, 13.736], [-4.801, -7.496, 13.754], [-3.613, -0.702, 14.144], [-2.178, -3.401, 14.13], [-1.117, -1.083, 14.8], [-4.674, -3.034, 14.865], [-8.721, -4.761, 15.097], [-2.775, -6.578, 15.059], [-5.568, 3.398, 15.157], [-6.803, -8.378, 15.109], [-7.978, -2.083, 15.129], [-6.721, 0.696, 15.118], [-5.535, -5.573, 15.148], [-4.088, -9.443, 15.14], [-2.852, -2.077, 16.297], [-7.76, 2.584, 16.342], [-5.797, -1.262, 16.313], [-2.176, 0.499, 16.367], [-3.554, -4.636, 16.35], [-4.737, 1.388, 16.392], [-8.708, -0.02, 16.372], [-10.678, -5.776, 16.454], [-6.734, -3.805, 16.401], [-9.862, -3.037, 16.539], [-7.543, -6.475, 16.499], [-4.749, -7.493, 16.494], [-4.748, -2.966, 17.814], [-1.806, -3.752, 18.009], [-6.742, 0.664, 17.774], [-5.55, -5.553, 17.804], [-2.788, -6.473, 17.9], [-7.913, -2.043, 17.794], [-6.726, -8.437, 17.821], [-4.061, -9.47, 17.9], [-8.732, -4.759, 17.84], [-3.973, -0.428, 17.89], [-1.049, -1.185, 17.958], [-5.657, 3.368, 17.836], [-5.944, -1.234, 19.259], [-2.965, -2.07, 19.398], [-7.52, 2.517, 19.349], [-6.754, -3.852, 19.175], [-3.789, -4.676, 19.348], [-8.569, -0.246, 19.382], [-7.555, -6.505, 19.176], [-4.757, -7.461, 19.252], [-9.758, -3.033, 19.359], [-4.787, 1.5, 19.257], [-2.141, 0.594, 19.32], [-10.569, -5.691, 19.347], [-4.96, -3.003, 20.734], [-1.846, -3.789, 20.775], [-6.606, 0.596, 20.794], [-5.768, -5.654, 20.727], [-2.943, -6.485, 20.709], [-7.708, -2.278, 20.855], [-6.689, -8.306, 20.676], [-4.179, -9.37, 20.787], [-8.414, -4.805, 20.823], [-4.03, -0.306, 20.777], [-1.063, -1.1, 20.803], [-5.45, 3.412, 20.645]]}}], "notes_on_the_results": {"notes": ["the search could add or remove atoms at the chemical potentials given, as if from a reservoir, and the interface energy includes what that gained; had the two crystals been their only source, with pure elements left over, the same cells would give 1.20 J/m², or less if those elements reacted in turn"]}, "run_times": ["structure search with the learned potential PET-MAD, 6 runs (106 to 238 atoms): 707 to 1,413 s each on 16 vCPUs (AMD EPYC).", "r²SCAN relaxation in our DFT code, 3 runs (153 to 238 atoms): 385 to 556 s each on 16 vCPUs (Intel Xeon).", "r²SCAN single point in our DFT code (198 atoms): 1,775 s on 16 vCPUs (AMD EPYC).", "r²SCAN single point in our DFT code (153 atoms): 157 s on 16 vCPUs (AMD EPYC).", "r²SCAN single point in our DFT code (238 atoms): 411 s on 60 vCPUs (AMD EPYC)."]}